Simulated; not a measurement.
{"formula": "SrAg3Cd2", "space_group": "P6/mmm", "property": "orbital make-up of the electronic states", "method": {"name": "r²SCAN, with Löwdin's projections of the states", "program": "our DFT code", "known_error": "In our tests on 61 crystals, our DFT code and VASP agreed within 0.05 eV on a centre and 1 point on a share nine times in ten, but another choice of orbitals often changes a share by 10 to 60% of itself, and typically moves a centre by 0.1 eV, or by 0.3 for an early metal's d and 0.7 for a metal's p."}, "notes": ["Our DFT code projects the states on free atoms' orbitals, made orthogonal by Löwdin's method, and our own script averages over energy, so counts and shares are approximate.", "A shell's centre is the mean energy of the middle 80% of its filled states, over all its element's atoms, and its marks are the means around their 10% and 90% points. Its count includes its share of the bonds, so a formally empty shell has one too.", "In our tests against measurement (in arXiv:1505.05245 and arXiv:2007.11150), r²SCAN put the d states of Zn and Cd 1.6 to 3.2 eV too high.", "Energies are from the Fermi level, and states are counted down to −12 eV, or −17 for Cd 4d. A shell may have gaps between its marks, so its centre is a mean and needn't be a level. Weight in a distant band can pull a mark far out, and the centre too.", "Densities of states are of both spins, and are converged to about 5%, except beside narrow peaks and in dips. Those at the Fermi level are averaged over about 0.1 eV, so beside a steep edge they take in its tail.", "The empty d shell of Sr is projected on for the shares, and not for the counts.", "The d shell of Sr is wide enough to take in part of the neighbours' states, so its weight at the Fermi level can be too high."], "caution": "Some of these results are doubtful; see the notes after them.", "structure": {"cell": {"a": 5.852, "c": 4.621}, "sites": [["Sr", "1a", 0, 0, 0], ["Ag", "3g", 0.5, 0, 0.5], ["Cd", "2c", "1/3", "2/3", 0]], "relaxed_in": "r²SCAN", "starting_structure": "a calculated one from the Alexandria database"}, "values": {"filled_shells": {"Ag 4d": {"electrons_per_atom": 9.9, "centre_eV": -4.93, "lower_mark_eV": -5.8, "upper_mark_eV": -4.1}, "Cd 4d": {"electrons_per_atom": 10.0, "centre_eV": -9.28, "lower_mark_eV": -9.5, "upper_mark_eV": -9.0}}, "states_at_the_fermi_level_per_eV_per_atom": 0.33, "mean_states_per_eV_per_atom_in_ranges_from_the_fermi_level": {"−1.5 to 0 eV": 0.35, "−0.3 to 0 eV": 0.33, "0 to 0.3 eV": 0.35, "0 to 1.5 eV": 0.41}, "shares_at_the_fermi_level_percent": {"Sr 4d": 25, "Ag 4d": 5, "Cd 4d": 1, "the rest": 69}, "states_at_the_fermi_level_per_eV_per_atom_of_its_element": {"Sr 4d": 0.5, "Ag 4d": 0.035, "Cd 4d": 0.007}}, "ground_state": {"method": "r²SCAN", "program": "our DFT code", "energy_above_hull_meV_per_atom": 2, "magnetic_order": "none"}, "notes_on_the_results": {"notes": ["Within 1.5 eV of the Fermi level the density of states, per eV and atom and averaged over about 0.1 eV, is highest (0.49) at +0.50 eV. Within 1.5 eV of the Fermi level it is lowest (0.26) at the lower end of that range.", "The rest of the states lies in shells that aren't named, such as most elements' outer s, or in no orbital, as between the atoms. At the Fermi level it is so large that the named shells are a poor description. Most metals' empty p shells aren't projected on, so their neighbours' counts and shares take in part of that weight."]}, "run_times": {"this_property": ["Our DFT code, r²SCAN single point with density of states, 2 runs (6 atoms, 392 k-points, 2,366-point k-mesh for the density of states): 32 to 40 s each on 4 vCPUs (Intel Xeon).", "Of these, the runs added for the analysis of the shells (methods run: r²SCAN) used 2.7 vCPU-minutes.", "Of these, the runs added for the analysis of the Fermi level (methods run: r²SCAN) used 2.1 vCPU-minutes.", "A calculation may also rest on runs that weren't added for it."]}}